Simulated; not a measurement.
{"formula": "RbCaSb", "space_group": "P4/nmm", "property": "Mössbauer parameters", "of": {"nucleus": "121Sb"}, "method": {"name": "r²SCAN+rVV10", "program": "dft", "known_error": "In our tests its isomer shifts missed 16 measured ones by 0.5 mm/s on average, and its quadrupole couplings missed 83 measured ones of various elements, three of them Sb's, by 10% in the median."}, "notes": ["The parameters are for atoms at rest. Velocities are for the γ ray of 37.13 keV. The coupling is eQVzz, for the ground level's tabulated quadrupole moment Q of −543 mb (Stone, IAEA, INDC(NDS)-0833, 2021).", "The isomer shift is against InSb, from the density at the nucleus by a straight line that is fitted to the measured shifts of 16 sites. In our tests that line put InSb itself at +0.47 mm/s, and not at zero. How well it ranks similar crystals hasn't been tested.", "Spin–orbit coupling is left out, which can move the gradients at and beside Sb. In our tests it moved some heavy elements' by next to nothing, and Bi's in Bi₂Se₃ by over half.", "The remaining notes are on the crystal's structure and ground state.", "The gap in r²SCAN+rVV10 is typically 20 to 30% too narrow, by our tests."], "structure": {"origin_choice": 2, "cell": {"a": 5.354, "c": 8.433}, "sites": [["Rb", "2c", 0.25, 0.25, 0.365], ["Ca", "2a", 0.75, 0.25, 0], ["Sb", "2c", 0.25, 0.25, 0.803]], "relaxed_in": "r²SCAN+rVV10", "starting_structure": "a calculated one from the Materials Project"}, "values": {"sites": {"Sb": {"isomer_shift_mm_per_s": 1.34, "quadrupole_coupling_mm_per_s": -1.77, "Vzz_1e21_V_per_m2": 4.03, "asymmetry": 0, "Vzz_axis": "along c"}}}, "ground_state": {"method": "r²SCAN+rVV10", "program": "dft", "energy_above_hull_meV_per_atom": 0, "magnetic_order": "none"}, "notes_on_the_results": {"notes": ["By Löwdin's projections, Sb's valence shell holds 1.65 s and 4.50 p electrons, of which the p orbital along the axis of Vzz holds 1.48 electrons, and the two across it 1.51 each on average. These counts move charge from anions to cations, so they compare only between sites with like neighbours, and to about 0.03 electron. In our tests an imbalance of under 0.2 electron followed the gradient poorly. In a few test crystals an s electron was worth about −19 mm/s of shift, and a p electron +1."]}, "run_times": {"this_property": ["r²SCAN+rVV10 single point with electric field gradients (6 atoms, 150 k-points): 10 s on 4 vCPUs (AMD EPYC).", "r²SCAN+rVV10 single point (6 atoms, 150 k-points): 13 s on 4 vCPUs (AMD EPYC).", "Together these used 92 vCPU-seconds."]}}